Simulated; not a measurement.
{"fragment": "H", "formula": "H", "covered_by": "Mo*, 24 in the cell, or 17.7 a nm²", "face": "Mo₃Si(110)", "about": "Part of a network of reactions for the thermal atomic layer deposition of Mo3Si on itself. The slab was cut from the crystal at rev-vdW-DF2's lattice (a = 4.891 Å), and is 6.7 Å thick, with its lowest 44% of atoms held and Si outermost. In rev-vdW-DF2 it had the lowest surface energy of 15 endings of 5 low-index faces that aren't polar, each in its smallest cell, at chemical potentials midway between those of the film's equilibria with its two neighbouring solids. In rev-vdW-DF2's tests of this slab with Cl, CO and an adatom, a finer k-mesh than the energies' moved an energy of adsorption by up to 0.008 eV (0.5%), a wider cell (where the site was the same) by 0.005 eV (0.3%), and more held layers by 0.05 eV (3.1%), where the percentages are of those energies' mean size.", "method": "Plane-wave PAW DFT in our DFT code. rev-vdW-DF2 made the structures and vibrations, from starts that learned potentials proposed, and r²SCAN+rVV10, optB88-vdW and RPBE are single points on those structures. optB88-vdW is close kin to rev-vdW-DF2, so their agreement shows little. RPBE has no dispersion, so it binds large fragments too weakly, to the slab and to each other. A star marks what is adsorbed. Energies are electronic, with no zero-point energy unless they say so. PET-MAD ran with D3 dispersion. The slab is Mo48Si24, with its lowest 32 atoms held, in a cell of 1.35 nm² by 25 Å, with a dipole correction. Its k-mesh is 2×2 shifted for structures and 3×3 shifted for energies, which are extrapolated from a Gaussian smearing of 0.2 eV. Each energy had a search for lower electronic states. rev-vdW-DF2's also tested for a magnet, and the other methods have spin only where it found one. In a bond or a structure the slab's atoms are marked (s) and the layer's (l), and z is from the slab's highest atom under the layer alone. Atoms count as bonded within 1.22 times the sum of their covalent radii plus 0.1 Å, and hollows of different stacking aren't told apart. Wavenumbers are with the slab held still, so by the reduced mass the stretch of a bond to one of its atoms is too low, by up to about half where that atom is much the lighter. The layer is held still too, so the stretch of a heavy atom's bond to one of its light atoms can be several times too low. The layer serves as the surface. Its atoms stay near their places in the lowest arrangement found in which all touch the slab, and none of the slab's moves by over about 1.8 Å. Each energy is taken against that layer alone. Whatever the equation names is added to the whole layer. Whether such a layer would form, or last at a process's temperature, isn't tested here.", "the_layer_alone_in_rev-vdW-DF2": {"copies_by_their_bonds": {"Mo to 3 Mo and 3 Si": 8, "Mo to 2 Mo and 2 Si": 8, "Mo to 1 Si": 8}, "contacts_of_bonding_length_between_copies": {"Mo–Mo": 80}}, "known_errors": ["Against 9 binding energies of H, O and small molecules on Ru, Rh and Ir, derived from measurements, the mean absolute error was 0.33 eV (29% of the mean size) in rev-vdW-DF2, 0.49 (43%) in r²SCAN+rVV10, 0.33 (29%) in optB88-vdW and 0.29 (25%) in RPBE. In rev-vdW-DF2, all of them were too strong. RPBE's error is mostly that of NH₃ and two alkanes, which it binds too weakly or not at all. In rev-vdW-DF2, 7 differences between them of over 0.2 eV (0.61 on average) were 25% off, and 100% had the right sign. So rev-vdW-DF2 missed our pass mark (0.2 eV and 25%, with differences under 50% off and 85% right in sign). Trends between faces are barely tested. No measured case had a halogen, a precursor or a large ligand, or was on Mo or a compound.", "That check is of clean faces. Among spectators only two values were checked, water's binding among O on Ru and CO's barrier to burning among O on Rh (with 0.44 of a layer, against the measured 0.5), and the mean absolute error was 0.18 eV (20% of the mean size) in rev-vdW-DF2, 0.33 (37%) in r²SCAN+rVV10, 0.18 (21%) in optB88-vdW and 0.27 (30%) in RPBE. These are too few for a pass.", "A lower arrangement may exist. A fragment that is no step's reactant has seldom had such a start.", "Of 161 random states and tops on covered faces, a search twice as long from another seed found one lower by over 0.1 eV for 29 (18%), by 1.12 eV at most, and only a higher one for 25. It found one for 1 of the 2 that had none.", "In 14 random cases with no spin in the narrower cells, VASP's r²SCAN+rVV10 gave the saddles' heights over their two ends within 0.008 eV of this program's on average (1.0% of their mean size), and 0.04 eV at worst."], "search": "The learned potential PET-MAD relaxed 32 starts. Another learned potential relaxed the lowest again, with more starts. DFT relaxed 4 of the proposed structures.", "reaction": "0.5 H2(g) → H*", "its_energy_eV": {"covered": {"rev-vdW-DF2": -1.02, "r²SCAN+rVV10": -1.18, "optB88-vdW": -1.01, "RPBE": -0.94, "range": "0.24 eV, 23% of their mean size (0.17 eV without RPBE)", "signs": "agree"}, "clean": {"rev-vdW-DF2": -0.09, "r²SCAN+rVV10": -0.14, "optB88-vdW": -0.02, "RPBE": 0.07}}, "rise_from_the_clean_face_eV": {"rev-vdW-DF2": -0.93, "r²SCAN+rVV10": -1.04, "optB88-vdW": -0.99, "RPBE": -1.01, "range": "0.11 eV, 11% of their mean size (0.11 eV without RPBE)", "signs": "agree"}, "in_rev-vdW-DF2": {"bonded": "H to 2 Mo", "bonded_on_the_clean_face": "H to 3 Mo", "bonds_to_the_slab_Å": {"H1–Mo(l)": [1.93, 1.93]}, "bader_charge_e": -0.47, "work_function_eV": {"the_layer_alone": 4.19, "with_it": 4.29}, "wavenumbers_cm-1": "437 1048 1186", "structure_Å": "H1 0.00 0.00 3.87; Mo(l) -0.28 1.40 2.57; Mo(l) 0.28 -1.40 2.57"}, "run_times": ["a search for a fragment's layers with the learned potential PET-MAD (100 atoms): 3,486 s on 16 vCPUs (AMD EPYC).", "anneals by molecular dynamics, and relaxations with a learned potential, and not DFT (96 atoms): 92 s on one shared H100.", "relaxations with a learned potential, and not DFT, 2 runs (96 to 97 atoms): 1 to 3 s each on one shared H100.", "rev-vdW-DF2 relaxation of a slab in our DFT code, 9 runs (96 to 97 atoms): 124 to 887 s each on 16 vCPUs (AMD EPYC, Intel Xeon).", "rev-vdW-DF2 single point on a slab in our DFT code, with a search for lower electronic states, 4 runs (96 to 97 atoms): 31 to 712 s each on 16 vCPUs (AMD EPYC, Intel Xeon).", "a search for a fragment's poses with the learned potential PET-MAD (97 atoms): 208 s on 16 vCPUs (Intel Xeon).", "r²SCAN+rVV10 single point on a slab in our DFT code, with a search for lower electronic states, 2 runs (96 to 97 atoms): 166 to 244 s each on 16 vCPUs (AMD EPYC).", "optB88-vdW single point on a slab in our DFT code, with a search for lower electronic states, 2 runs (96 to 97 atoms): 103 to 159 s each on 16 vCPUs (Intel Xeon).", "RPBE single point on a slab in our DFT code, with a search for lower electronic states, 2 runs (96 to 97 atoms): 57 to 129 s each on 16 vCPUs (Intel Xeon).", "rev-vdW-DF2 force constants of an adsorbate by finite differences in our DFT code (97 atoms): 199 s on 16 vCPUs (Intel Xeon)."]}